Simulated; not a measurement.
{"formula": "SrNi5Ge2", "space_group": "Immm", "property": "relaxed structure and formation energy", "method": {"name": "r²SCAN", "program": "dft", "known_error": "On alloys and other crystals with few anions or none in our tests, it missed measured formation enthalpies by 0.05 eV per atom and volumes by 1.5% on average. Its competing phases and elements may have used any of our builds. Put on one zero, their energies agreed within 0.13 meV per atom in nine of ten, but about one magnetic run in fifty ended in another state."}, "notes": ["A learned potential took the relaxation's first steps, and DFT finished it. No distortion of lower symmetry was looked for, except any that an order of spins or orbitals brings, so the crystal may be unstable against one.", "The hull is built from a list of measured and predicted phases of these elements, in the same method. Most of those were relaxed by a learned potential and then loosely by DFT, which in a few left the potential's cell as it was.", "In our tests the cohesive energies of 22 transition metals missed by 0.4 eV per atom on average, and a compound carries its elements' errors in proportion.", "The states at the Fermi level are averaged over about 0.1 eV.", "A label such as Ni1 counts that element's sites, in the structure's order.", "The formation energy is relative to fcc Sr (ferromagnetic in r²SCAN, unlike the real metal; the moments lower that metal by about 8 meV per Sr atom), ferromagnetic fcc Ni and diamond Ge.", "Our list of phases has no other structure of this formula, so none was compared."], "values": {"formation_energy_eV_per_atom": -0.246, "energy_above_hull_meV_per_atom": 98, "cohesive_energy_eV_per_atom": 4.35, "band_gap_eV": 0.0, "states_at_fermi_level_per_eV_per_atom": 0.59, "unenhanced_sommerfeld_coefficient_mJ_per_K2_per_mol_of_atoms": 1.4, "density_g_per_cm3": 7.5, "volume_Å3_per_atom": 14.58, "magnetic_order": "none", "dimensions_of_bonding": 3, "is_polar": false, "nearest_neighbours_Å": {"Ni–Ge": 2.28, "Sr–Ge": 3.05}, "neighbours": {"Sr": "4 Ge at 3.05 Å, 14 Ni (8 at 3.14, 2 at 3.34 and 4 at 3.53 Å) and 2 Sr at 3.72 Å", "Ni1": "2 Ge at 2.28 Å (180° apart), 8 Ni at 2.62 Å and 2 Sr at 3.34 Å", "Ni2": "3 Ge (1 at 2.35 and 2 at 2.40 Å), 6 Ni at 2.44 to 2.82 Å and 2 Sr at 3.14 Å", "Ge": "7 Ni (1 at 2.28, 2 at 2.35 and 4 at 2.40 Å) and 2 Sr at 3.05 Å"}, "shortest_distances_of_other_pairs_Å": {"Ge–Ge": 3.72}, "lowest_mixture_of_other_formulas": [{"formula": "SrNi5Ge3", "space_group": "Cmcm", "share_of_atoms": 0.562, "formation_energy_eV_per_atom": -0.428, "structure_is_from": "Alexandria"}, {"formula": "SrNi2Ge", "space_group": "P6_3/mmc", "share_of_atoms": 0.25, "formation_energy_eV_per_atom": -0.414, "structure_is_from": "the Materials Project"}, {"formula": "Ni", "share_of_atoms": 0.188}], "energy_above_that_mixture_meV_per_atom": 98}, "structure": {"cell": {"a": 3.721, "b": 6.674, "c": 9.391}, "sites": [["Sr", "2a", 0, 0, 0], ["Ni", "2d", 0.5, 0, 0.5], ["Ni", "8l", 0, 0.1828, 0.3526], ["Ge", "4j", 0.5, 0, 0.2567]], "relaxed_in": "r²SCAN", "before_relaxation": {"source": "a calculated one from the Alexandria database", "space_group": "Immm", "cell": {"a": 3.753, "b": 6.734, "c": 9.499}, "sites": [["Sr", "2a", 0, 0, 0], ["Ni", "2d", 0.5, 0, 0.5], ["Ni", "8l", 0, 0.1834, 0.3537], ["Ge", "4j", 0.5, 0, 0.2562]]}}, "notes_on_the_results": {"notes": ["No lower state came from starting with parallel or opposed spins."]}, "run_times": {"relaxation_and_ground_state": ["The learned potential PET-OMat, first guess at the structure, which DFT may not use (8 atoms): 12 s on 4 vCPUs (AMD EPYC).", "r²SCAN single point, 10 runs (8 atoms): from 7 s (288 k-points, light settings) to 42 s (288 k-points, spin-polarised, light settings) on 4 vCPUs, summing to 3.5 min.", "r²SCAN single point (16 atoms, 144 k-points, spin-polarised, light settings): 7 s on 16 vCPUs (AMD EPYC).", "r²SCAN relaxation (8 atoms, 320 k-points, 5 steps): 6 s on 16 vCPUs (AMD EPYC).", "r²SCAN single point with band energies (8 atoms, 432 k-points, bands at 300 k-points): 13 s on 16 vCPUs (AMD EPYC).", "Together these used 22 vCPU-minutes."]}}